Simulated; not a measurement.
{"formula": "CaPd3P2", "space_group": "C2/m", "property": "orbital make-up of the electronic states", "method": {"name": "r²SCAN, with Löwdin's projections of the states", "program": "our DFT code", "known_error": "In our tests on 61 crystals, our DFT code and VASP agreed within 0.05 eV on a centre and 1 point on a share nine times in ten, but another choice of orbitals often changes a share by 10 to 60% of itself, and typically moves a centre by 0.1 eV, or by 0.3 for an early metal's d and 0.7 for a metal's p."}, "notes": ["Our DFT code projects the states on free atoms' orbitals, made orthogonal by Löwdin's method, and our own script averages over energy, so counts and shares are approximate.", "A shell's centre is the mean energy of the middle 80% of its filled states, over all its element's atoms, and its marks are the means around their 10% and 90% points. Its count includes its share of the bonds, so a formally empty shell has one too.", "Energies are from the Fermi level, and states are counted down to −12 eV, or −17 for P 3p. A shell may have gaps between its marks, so its centre is a mean and needn't be a level. Weight in a distant band can pull a mark far out, and the centre too.", "Densities of states are of both spins, and are converged to about 5%, except beside narrow peaks and in dips. Those at the Fermi level are averaged over about 0.1 eV, so beside a steep edge they take in its tail.", "The rest of the states lies in shells that aren't named, such as most elements' outer s, or in no orbital, as between the atoms. Most metals' empty p shells aren't projected on, so their neighbours' counts and shares take in part of that weight.", "The empty d shell of Ca is projected on for the shares, and not for the counts.", "The d shell of Ca is wide enough to take in part of the neighbours' states, so its weight at the Fermi level can be too high."], "structure": {"cell": {"a": 15.007, "b": 4.021, "c": 7.292, "beta": 115.08}, "sites": [["Ca", "4i", 0.1573, 0, 0.0678], ["Pd", "4i", 0.0461, 0, 0.3531], ["Pd", "4i", 0.3162, 0, 0.5879], ["Pd", "4i", 0.4009, 0, 0.3059], ["P", "4i", 0.1863, 0, 0.6879], ["P", "4i", 0.4836, 0, 0.8413]], "relaxed_in": "r²SCAN", "starting_structure": "a guess, made by putting other elements into a known structure and scaling its cell"}, "values": {"filled_shells": {"Pd 4d": {"electrons_per_atom": 9.3, "centre_eV": -3.59, "lower_mark_eV": -5.8, "upper_mark_eV": -1.7}, "P 3p": {"electrons_per_atom": 3.8, "centre_eV": -4.43, "lower_mark_eV": -6.9, "upper_mark_eV": -0.8}}, "states_at_the_fermi_level_per_eV_per_atom": 0.45, "mean_states_per_eV_per_atom_in_ranges_from_the_fermi_level": {"−1.5 to 0 eV": 0.49, "−0.3 to 0 eV": 0.37, "0 to 0.3 eV": 0.48, "0 to 1.5 eV": 0.32}, "shares_at_the_fermi_level_percent": {"Pd 4d": 42, "P 3p": 37, "Ca 3d": 10, "the rest": 11}, "states_at_the_fermi_level_per_eV_per_atom_of_its_element": {"Ca 3d": 0.27, "Pd 4d": 0.37, "P 3p": 0.5}}, "ground_state": {"method": "r²SCAN", "program": "our DFT code", "energy_above_hull_meV_per_atom": 31, "magnetic_order": "none"}, "notes_on_the_results": {"notes": ["Within 1.5 eV of the Fermi level the density of states, per eV and atom and averaged over about 0.1 eV, is highest (0.63) at −0.85 eV. Within 1.5 eV of the Fermi level it is lowest (0.16) at +1.30 eV.", "The remaining notes are on the crystal's structure and ground state.", "Another structure of this formula, one from Alexandria in space group C2/m too but with its atoms arranged differently, lies 19 meV per atom below the crystal."]}, "run_times": {"this_property": ["Our DFT code, r²SCAN single point with density of states, 2 runs (12 atoms, 486 k-points, 2,890-point k-mesh for the density of states): 1.7 to 1.8 min each on 16 vCPUs (Intel Xeon).", "Of these, the runs added for the analysis of the shells (methods run: r²SCAN) used 29 vCPU-minutes.", "Of these, the runs added for the analysis of the Fermi level (methods run: r²SCAN) used 27 vCPU-minutes.", "A calculation may also rest on runs that weren't added for it."]}}